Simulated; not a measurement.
{"material": "amorphous Al₇₅Mg₂₅ oxynitride with 10% N", "nominal_atomic_percent": {"Al": 32.47, "Mg": 10.82, "N": 5.67, "O": 51.03}, "how_its_cells_were_made": "The learned potential PET-MAD-S 1.6 cooled 6 melts of about 97 atoms (starting temperature 3100 to 3600 K) at 69 to 80 K/ps, with its pressure corrected to DFT's, to 45% of their starting temperature, and then to 300 K in a few ps. VASP, in r²SCAN+rVV10 without spin, then relaxed each glass's atoms and volume at 0 K. Springs kept the hot anions from pairing. So fast a quench leaves more disorder than a real glass has, and the composition may really crystallise or unmix.", "cell": "Number 5 of 6. One cell's values scatter about the glass's.", "atoms_in_the_cell": {"Al": 32, "Mg": 11, "N": 6, "O": 50}, "structure": {"method": "A learned potential's quench, last relaxed in r²SCAN+rVV10 by our DFT code.", "cubic_cell_side_angstrom": 10.315, "positions_angstrom": {"Al": [[10.3, 4.68, 4.44], [0.75, 3.86, 0.77], [9.75, 0.91, 0.61], [1.68, 9.31, 9.28], [4.62, 4.02, 5.09], [1.38, 7.54, 4.96], [5.69, 2.76, 2.16], [7.77, 3.19, 7.8], [3.59, 6.97, 10.1], [9.9, 8.83, 2.85], [8.43, 5.2, 9.38], [6.97, 0.76, 10.07], [0.58, 1.06, 7.7], [7.33, 7.72, 4.33], [4.56, 7.04, 5.25], [2.01, 0.07, 1.83], [5.7, 8.74, 8.83], [0.43, 4.1, 7.52], [3.78, 0.54, 3.69], [8.58, 1.48, 5.51], [6.57, 9.32, 6.35], [6.32, 2.02, 4.75], [9.86, 9.16, 5.84], [5.51, 5.0, 0.3], [9.23, 6.53, 6.66], [5.33, 7.22, 2.53], [8.68, 2.89, 2.57], [5.67, 5.73, 7.69], [4.68, 9.61, 1.12], [1.84, 6.96, 7.44], [0.38, 6.98, 0.48], [1.96, 3.11, 3.41]], "Mg": [[1.12, 0.8, 4.6], [7.2, 4.98, 4.59], [5.46, 1.52, 7.58], [7.14, 10.27, 2.72], [8.34, 5.92, 1.93], [3.03, 4.1, 8.74], [2.51, 5.99, 2.58], [3.51, 1.94, 10.19], [3.06, 2.24, 6.43], [8.8, 8.55, 8.68], [3.38, 9.46, 6.71]], "N": [[5.78, 8.39, 5.02], [10.01, 0.65, 6.14], [0.39, 7.63, 6.56], [5.21, 5.46, 5.95], [2.41, 1.47, 2.89], [0.71, 9.06, 4.26]], "O": [[7.79, 3.02, 6.03], [8.11, 0.53, 1.06], [8.86, 4.53, 3.34], [1.71, 5.28, 7.9], [1.92, 3.22, 10.02], [5.86, 3.63, 3.81], [2.54, 0.03, 0.15], [2.66, 7.82, 8.72], [6.95, 0.66, 5.78], [5.44, 1.22, 3.29], [4.67, 6.31, 1.16], [4.0, 6.74, 3.6], [5.05, 2.48, 5.91], [6.83, 6.48, 3.12], [0.24, 8.33, 9.67], [8.2, 6.52, 5.27], [4.72, 3.52, 0.92], [3.13, 0.51, 5.33], [1.11, 6.04, 4.11], [2.99, 3.63, 4.75], [6.9, 4.62, 8.29], [1.89, 10.18, 7.77], [8.34, 9.02, 3.67], [9.97, 2.55, 1.35], [10.15, 0.71, 9.25], [5.19, 9.85, 7.51], [5.94, 8.82, 2.04], [9.71, 7.38, 1.88], [3.48, 9.52, 2.46], [5.3, 0.82, 0.46], [4.55, 8.49, 10.1], [1.28, 2.62, 7.24], [9.94, 4.9, 6.18], [9.98, 5.29, 0.29], [8.07, 1.7, 3.8], [8.83, 6.56, 8.37], [7.17, 9.46, 9.35], [7.07, 1.84, 8.67], [0.27, 10.09, 1.73], [7.27, 2.99, 1.58], [6.03, 7.4, 7.85], [0.41, 2.95, 4.26], [2.11, 6.83, 0.81], [1.67, 4.31, 2.19], [9.29, 3.76, 8.53], [4.45, 5.52, 9.13], [8.28, 8.81, 6.69], [7.23, 5.5, 0.35], [3.9, 2.41, 8.29], [2.95, 7.55, 6.01]]}}, "density": {"method": "The volume that VASP's r²SCAN+rVV10 gave after the learned potential's quench.", "known_error": "It was 4% from the measured density (root mean square) in 45 oxide glasses and dense films.", "g_per_cm3": 3.05}, "thermal_conductivity": {"method": "Calculated by the harmonic theory of Allen and Feldman, in r²SCAN+rVV10 without spin, by our plane-wave PAW DFT code. That relaxed the cell's atoms again at its volume, to 0.003 eV/Å, and found its force constants by perturbation theory, at 500 eV and Γ. They were interpolated to 4×4×4 wavevectors, with the long-ranged forces of the Born charges. A mode's diffusivity sums its couplings to the others by the heat flux, and we gave that sum's delta function a Gaussian's standard deviation of 1.5 meV, which is four spacings of the lower half of the modes. The modes have Bose–Einstein statistics, and the structure is frozen at every temperature. Anharmonicity, the long free paths of sound waves, any electrons' heat and a film's interfaces are left out.", "known_error": "It usually reads low, and it failed its check on films. For about 55 bulk oxide glasses at room temperature, it gave a median 0.8 of the measured value, and 0.65 to 1.1 for eight in ten. About a quarter of those were measured as diffusivities, which we multiplied by our own heat capacities. For 19 oxide and nitride films the median was 0.8 too, but that range was 0.5 to 1.6, and it predicted the changes between one laboratory's films no better than assuming none. In–Zn and In–Ga–Zn oxides read 0.45 to 0.75, and no oxide of Hf or Zr could be checked. Other temperatures are nearly unchecked, and the cold values can be much lower still, as Si₃N₄'s was at 100 K.", "at_300_k_w_per_m_k": 1.53, "along_x_y_and_z_at_300_k_w_per_m_k": [1.57, 1.5, 1.54], "by_temperature_w_per_m_k": {"100 K": 0.619, "150 K": 0.968, "200 K": 1.22, "250 K": 1.4, "300 K": 1.53, "400 K": 1.7, "500 K": 1.79, "600 K": 1.85}}, "dielectric_response": {"method": "Perturbation theory in r²SCAN+rVV10 by our DFT code, on a shifted 2×2×2 mesh, with the ions' part from the harmonic modes at Γ. One soft mode can dominate that part in a cell.", "known_error": "These weren't themselves checked against measurements. In 356 oxide cells both constants were a median 2% above those of a method in VASP, whose static constant erred by about 25% against measured oxides. That one was 1.6 to 1.8 times too high for five of nine films with much La or Zr, and only 0.4 to 0.6 of the four highest measured constants, those of Nb₂O₅, SrTa₂O₆, LaLuO₃ and a bismuth borate.", "electronic_dielectric_constant": 2.97, "static_dielectric_constant": 9.22, "mean_born_charges_e": {"Al": 2.63, "Mg": 2.05, "N": -2.15, "O": -1.88}}, "run_times": ["r²SCAN+rVV10 relaxation, perturbation theory with a field and Allen–Feldman sums in our DFT code (99 atoms): 386 s on 16 vCPUs (AMD EPYC)."]}